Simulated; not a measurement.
{"formula": "CsBa2(N3)5", "space_group": "Pnma", "property": "effective masses", "method": {"name": "r²SCAN without spin–orbit coupling or phonons, as the bare bands' conductivity masses, averaged over each edge's carriers at 300 K", "program": "The DFT code and BoltzTraP2 26.3.1", "known_error": "We have no test on bands as narrow as its holes', whose masses depend strongly on the functional, and whose real carriers often hop as small polarons, while in our tests the electrons' masses of 12 semiconductors were 8% off HSE06's."}, "notes": ["A carrier's mass is the harmonic mean over directions.", "The distance to the next band is the least at one k-point, among the states within 0.1 eV of the edge.", "A density-of-states mass gives the effective density of states at 300 K, and can lie under the conductivity mass where a band isn't parabolic.", "The remaining notes are on the crystal's structure and ground state.", "r²SCAN makes azides too stable beside N₂. So an azide can seem stable though the real one would release energy by giving off N₂.", "The gap in r²SCAN is typically 20 to 30% too narrow, by our tests."], "structure": {"cell": {"a": 12.886, "b": 10.988, "c": 8.915}, "sites": [["Cs", "4c", 0.0163, 0.25, 0.1105], ["Ba", "8d", 0.1779, 0.0109, 0.5536], ["N", "4c", 0.0838, 0.25, 0.5306], ["N", "4c", 0.2097, 0.25, 0.8406], ["N", "4c", 0.2489, 0.25, 0.2876], ["N", "4c", 0.4083, 0.25, 0.0404], ["N", "4c", 0.4958, 0.25, 0.0039], ["N", "8d", 0.0233, 0.5042, 0.3182], ["N", "8d", 0.0641, 0.5375, 0.2072], ["N", "8d", 0.1055, 0.5672, 0.0965], ["N", "8d", 0.2088, 0.1431, 0.8413], ["N", "8d", 0.2517, 0.6433, 0.7876]], "relaxed_in": "r²SCAN", "starting_structure": "a measured one from the Crystallography Open Database"}, "values": {"electron_mass_mₑ": 1.2, "electron_masses_by_direction_mₑ": {"along b": 0.63, "along a": 2.2, "along c": 2.2}, "electron_density_of_states_mass_mₑ": 1.3, "effective_density_of_conduction_states_at_300_K_per_cm3": 3.8e+19, "conduction_bottom_at": "Γ", "distance_to_the_next_conduction_band_eV": 0.01, "hole_mass_mₑ": 7.8, "hole_masses_by_direction_mₑ": {"along b": 6.8, "along a": 7.4, "along c": 9.9}, "hole_density_of_states_mass_mₑ": 5.7, "effective_density_of_valence_states_at_300_K_per_cm3": 3.4e+20, "valence_top_at": "Γ", "distance_to_the_next_valence_band_eV": 0.0}, "ground_state": {"method": "r²SCAN", "program": "dft", "energy_above_hull_meV_per_atom": 43, "magnetic_order": "none"}, "run_times": {"this_property": ["r²SCAN single point with band energies, 6 runs (72 atoms, 12 k-points): from 14 s (bands at 4 k-points) to 6.4 min (bands at 320 k-points) on 16 vCPUs, summing to 13 min.", "BoltzTraP2, band interpolation and Boltzmann transport (72 atoms, 32 bands, 258 irreducible k-points): 9 s on 4 vCPUs (Intel Xeon).", "Together these used 3.5 vCPU-hours."]}}